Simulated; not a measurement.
{"formula": "LaSc2Zr", "space_group": "P4/mmm", "property": "plasma frequency and Fermi velocity", "method": {"name": "r²SCAN", "program": "The DFT code and BoltzTraP2 26.3.1", "known_error": "In our tests on 28 metals, its plasma frequencies missed the measured ones by 13% in the median and were mostly too high, most of all in the magnets Fe and FeSn, at 1.7 and 2.6 times the measured."}, "notes": ["BoltzTraP2 interpolated the bands from 675 irreducible k-points. The sums over the Fermi surface are at 300 K, without spin–orbit coupling. The plasma frequency is Drude's, unscreened. All electrons are taken to have one mean free path λ, which isn't calculated. Correlations that make electrons heavier are left out.", "These are the figures of the magnetic order that is given, and can change much with that order."], "caution": "The crystal's structure or ground state is in some doubt; see the notes after the results.", "structure": {"cell": {"a": 3.329, "c": 9.827}, "sites": [["La", "1a", 0, 0, 0], ["Sc", "2h", 0.5, 0.5, 0.2817], ["Zr", "1b", 0, 0, 0.5]], "relaxed_in": "r²SCAN", "starting_structure": "a calculated one from the Alexandria database"}, "values": {"plasma_frequency_eV": 3.32, "rms_fermi_velocity_1e5_m_per_s": 2.84, "resistivity_times_mean_free_path_1e-16_ohm_m2": 14.6, "lowest_plasma_frequency_eV": 1.75, "highest_plasma_frequency_eV": 3.87, "resistivity_times_mean_free_path_along_best_axis_1e-16_ohm_m2": 10.9, "resistivity_times_mean_free_path_along_worst_axis_1e-16_ohm_m2": 46.9}, "ground_state": {"method": "r²SCAN", "program": "dft", "energy_above_hull_meV_per_atom": 88, "magnetic_order": "antiferromagnetic", "kind_of_order_is_decided_in_this_method": false}, "notes_on_the_results": {"notes": ["The plasma frequency is 3.87 eV in the ab plane and 1.75 along c, with a root mean square of 3.32. On their own k-mesh, these sums have 1.42 states per eV and atom at the Fermi level.", "The resistivity times λ is 10.9 × 10⁻¹⁶ Ω m² in the ab plane and 46.9 along c, with a harmonic mean of 14.6.", "The remaining notes are on the crystal's structure and ground state.", "The magnetic order is undecided, since the lowest states are too close to rank with confidence. DFT often gives a metal weak moments that the real one lacks, so this one's may not be real."]}, "run_times": {"this_property": ["r²SCAN single point with band energies, 7 runs (8 atoms, 968 k-points, spin-polarised): from 43 s (bands at 56 k-points) to 95 s (bands at 320 k-points) on 16 vCPUs (AMD EPYC), summing to 7.5 min.", "BoltzTraP2, band interpolation and Boltzmann transport, 4 runs (8 atoms): from 7 s (24 bands, 56 irreducible k-points) to 10 s (26 bands, 675 irreducible k-points) on 4 vCPUs, summing to 33 s.", "Together these used 2.0 vCPU-hours."]}}